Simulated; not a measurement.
{"formula": "RaCoTeO6", "space_group": "C2", "property": "magnetocrystalline anisotropy and orbital moments", "method": {"name": "r²SCAN with spin–orbit coupling, by second variation with a local stand-in for r²SCAN's exchange–correlation kernel in the spins' response", "program": "dft", "known_error": "Our tests hardly cover such a crystal, and so don't give its error."}, "notes": ["In the calculated order, spins are opposed in all of the Co–Co pairs at 5.07 Å and in none at 5.10 Å. The real crystal's pattern can be another.", "Orbital moments are means over a site's atoms, within atomic spheres, in second variation, and positive where parallel to the atom's spin.", "The finest k-mesh has 480 points, with 150 empty bands and a smearing of 0.05 eV.", "An element's sites are numbered as they come in the structure.", "The remaining notes are on the crystal's structure and ground state.", "The crystal's structure is within 0.1 Å of space group P312.", "Nearly all the compounds of Ra from which the hull is built are copies of like elements' compounds, so a missing competing phase is likelier than usual.", "In our tests on oxides, the gap in r²SCAN with a U missed measured ones by 0.5 eV on average, and was about as often too wide as too narrow.", "r²SCAN+U can choose the wrong magnetic order, or give one to a crystal that really has none.", "With a U, an order of the d orbitals can distort a crystal far more than it really does."], "caution": "Some of these results are doubtful; see the notes after them.", "structure": {"cell": {"a": 5.101, "b": 8.762, "c": 6.015, "beta": 90.54}, "sites": [["Ra", "2a", 0, 0, 0], ["Co", "2b", 0, 0.6701, 0.5], ["Te", "2b", 0, 0.3329, 0.5], ["O", "4c", 0.1097, 0.5032, 0.6806], ["O", "4c", 0.1888, 0.8024, 0.6799], ["O", "4c", 0.1976, 0.1918, 0.681]], "relaxed_in": "r²SCAN+U (U = 2.3 eV on Co)", "starting_structure": "a guess, made by putting other elements into another crystal's structure, with its cell estimated from like compounds, by learned potentials and a fit to DFT's volumes"}, "values": {"anisotropy_constant_MJ_per_m3": 0.24, "anisotropy_energy_meV_per_magnetic_atom": 0.2, "easy_axis": "[1 0 −0.83]", "hard_axis": "[1 0 0.87]", "direction_is_clear_of_the_known_error": null, "orbital_moments_μB": {"spins along [1 0 −0.83]": {"Co": 0.017}, "spins along b": {"Co": 0.031}}}, "ground_state": {"method": "r²SCAN+U", "program": "dft", "energy_above_hull_meV_per_atom": 4, "magnetic_order": "antiferromagnetic"}, "notes_on_the_results": {"notes": ["These values may be far off, even in sign, since it is an insulator whose Co has 3 of one spin's d orbitals, and 2 of the other's, over 80% full.", "Spin–orbit coupling is added to the collinear state by second variation. In r²SCAN the spin moments within atomic spheres are Co ±0.80, O2 ±0.06 μB. This calculation leaves out the U, so its moments and gap differ from the ground state's. Without spin–orbit coupling, and on a rough k-mesh, the gap is about 0.9 eV.", "The easiest direction comes out as [1 0 −0.83]. Spins along b cost 0.204 meV per magnetic atom more, and along [1 0 0.87], the hardest, 0.306. The barrier between the first two is K = 0.243 MJ/m³, to within about 0.001 from the k-points and their smearing. In our tests on insulators semilocal functionals have missed by as much as this K, so which direction is easiest is in some doubt.", "In meV per magnetic atom, the energy along b less that along [1 0 −0.83] is made of +0.205 from spin–orbit coupling in second variation and −0.001 from the dipolar fields of every atom's moment, an anion's too (without a sample's shape). Half the change in each element's spin–orbit energy is Ra −0.005, Co +0.207, Te +0.000, O −0.012. That splits what two elements cause together equally between them, and would add up to the first part if second order were exact.", "The DFT code's own check of how the spins respond is poor here, so second variation may be far off a self-consistent result.", "The anisotropy is for 0 K, and includes the dipolar energy. We haven't tested the orbital moments against measurements. The anisotropy belongs to the distorted crystal, and can be quite different in space group P312, with which the relaxation began.", "The remaining notes are on the crystal's structure and ground state.", "The crystal's relaxation began in space group P312 with 9 atoms in the primitive cell, and didn't keep that symmetry."]}, "run_times": {"this_property": ["r²SCAN single point with force-theorem magnetic anisotropy, 3 runs (18 atoms, spin-polarised): from 1.7 min (36 k-points) to 2.9 min (60 k-points) on 16 vCPUs, summing to 7.1 min.", "pymatgen, Ewald sums of magnetic dipoles: 1 s on 4 vCPUs (AMD EPYC).", "Together these used 1.9 vCPU-hours."]}}